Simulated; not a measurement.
{"material": "amorphous Si₀.₇Nd₀.₃O₁.₈₅ on GaN", "family": "amorphous insulators on GaN and silicon carbide", "design": {"channel": "GaN", "host": "Si", "guest": "Nd", "share": 0.3, "nitrogen": 0}, "what": "one periodic stack of amorphous Si₀.₇Nd₀.₃O₁.₈₅ and GaN(0001), with two interfaces", "formula": "Ga120Nd12H18N120O83Si28", "method": "Quenched from the melt with the learned potential PET-MAD, and partly relaxed in r²SCAN (our DFT code) with the channel's inner planes held. The barriers use this stack's line-up, HSE06 edges for the channel, and dielectric-dependent PBE0 edges for the vibrating glass. The channel is two mirrored halves, whose backs are capped with hydrogen and face each other across a gap.", "check_against_measurements": {"summary": "Barriers for holes were compared with 18 photoemission values from three groups, mostly of simple oxides on GaN. A change of insulator within one group's values was 0.63 eV off, against 1.03 eV for predicting no change, but among the metal oxides alone it was hardly better than predicting no change. Barriers for electrons failed the same check (1.6 eV off, no better than no change), and oxynitrides, the interface's own dipole and the other properties are unchecked.", "properties": {"barrier for holes": {"bar": "missed, with an error in a change of 0.63 eV, where 0.5 was allowed and predicting no change gives 1.03", "least_change_taken_as_resolved": "0.65 eV"}}, "failed": {"barrier for electrons": "an error in a change of 1.63 eV, against a bar of 0.50 and 1.60 for predicting no change"}}, "known_limit": "Against 12 measured cases on GaN and SiC, ten of this method's conduction edges were within about 0.8 eV, as often high as low. MgO's was about 3 eV too low, and that of an oxide of Al and Ti 1.5 eV too high. So a change in the barrier for electrons between insulators was no better than predicting none. Where our DFT code holds a lanthanide's 4f shell in the core, it uses pslibrary's PAW files with an added f projector. That projector was set by agreement with VASP, so a repeat in VASP isn't wholly independent.", "caveats": ["The learned potential treated Nd as La. DFT has Nd with its 4f shell in the core, so the edges leave out any 4f levels.", "By our own rule, a cell is partly crystallised if its cations' strongest Bragg peak is over half a perfect crystal's. Glassy ones have 0.15 to 0.4 of it, and some lie between.", "The hybrid's gaps of these glasses can miss those of real films by about 2 eV either way. Silica's is 9.9 eV against a measured 8.9 (Afanas'ev and Stesmans, 2000), and MgO's barriers on GaN are 2.3 eV for holes and 0.1 for electrons, against a measured 1.2 and 2.8 (Supardan and colleagues, 2019)."], "against_photoemission": "This very pair wasn't compared. In the check's SiO₂ on GaN, the barrier for holes is within 0.1 eV of the median of 2 series of measurements (whose values span 1.2 eV). This design may miss by another amount.", "quench_ps": 13.8, "partly_crystallised": false, "strongest_bragg_peak_of_the_cations": 0.212, "barriers_ev": {"electrons": 2.794, "holes": 1.845}, "r2scan_gap_at_one_k_point_ev": 2.089, "largest_force_left_ev_angstrom": 0.257, "structure_from_learned_potential": {"lattice_angstrom": [[9.567, 5.524, 0.0], [-9.567, 5.524, 0.0], [0.0, 0.0, 46.58]], "sites_fractional": [["Ga", 0.0009, 0.501, 0.6], ["Ga", 0.1725, 0.835, 0.5964], ["Ga", 0.002, 0.0012, 0.6071], ["Ga", 0.1702, 0.3334, 0.6026], ["Ga", 0.3392, 0.6676, 0.6063], ["Ga", 0.3368, 0.1631, 0.6028], ["Ga", 0.5084, 0.4996, 0.6036], ["Ga", 0.6607, 0.8257, 0.5995], ["Ga", 0.5106, 0.0021, 0.6028], ["Ga", 0.669, 0.3307, 0.6024], ["Ga", 0.8335, 0.6632, 0.603], ["Ga", 0.8382, 0.1685, 0.5989], ["N", 0.1717, 0.6673, 0.5887], ["N", 0.3415, 0.9985, 0.5879], ["N", 0.1672, 0.1635, 0.5903], ["N", 0.3393, 0.5012, 0.5908], ["N", 0.4957, 0.832, 0.5879], ["N", 0.5008, 0.3284, 0.5885], ["N", 0.6711, 0.6638, 0.5871], ["N", 0.8344, 0.996, 0.5902], ["N", 0.6712, 0.1668, 0.5868], ["N", 0.8334, 0.4991, 0.588], ["N", 0.003, 0.8352, 0.5908], ["N", 0.0055, 0.3342, 0.5868], ["Ga", 0.1682, 0.6657, 0.5463], ["Ga", 0.3362, 0.0014, 0.546], ["Ga", 0.1665, 0.166, 0.5477], ["Ga", 0.3348, 0.5009, 0.5479], ["Ga", 0.4981, 0.8331, 0.5466], ["Ga", 0.5002, 0.3329, 0.547], ["Ga", 0.6667, 0.6652, 0.5462], ["Ga", 0.8338, 0.9991, 0.547], ["Ga", 0.6666, 0.1669, 0.5459], ["Ga", 0.8325, 0.4995, 0.5465], ["Ga", 0.9986, 0.8337, 0.547], ["Ga", 0.0011, 0.3335, 0.5457], ["N", 0.0, 0.5, 0.5329], ["N", 0.1667, 0.8333, 0.5329], ["N", 0.0, 0.0, 0.5329], ["N", 0.1667, 0.3333, 0.5329], ["N", 0.3333, 0.6667, 0.5329], ["N", 0.3333, 0.1667, 0.5329], ["N", 0.5, 0.5, 0.5329], ["N", 0.6667, 0.8333, 0.5329], ["N", 0.5, 0.0, 0.5329], ["N", 0.6667, 0.3333, 0.5329], ["N", 0.8333, 0.6667, 0.5329], ["N", 0.8333, 0.1667, 0.5329], ["Ga", 0.0, 0.5, 0.4908], ["Ga", 0.1667, 0.8333, 0.4908], ["Ga", 0.0, 0.0, 0.4908], ["Ga", 0.1667, 0.3333, 0.4908], ["Ga", 0.3333, 0.6667, 0.4908], ["Ga", 0.3333, 0.1667, 0.4908], ["Ga", 0.5, 0.5, 0.4908], ["Ga", 0.6667, 0.8333, 0.4908], ["Ga", 0.5, 0.0, 0.4908], ["Ga", 0.6667, 0.3333, 0.4908], ["Ga", 0.8333, 0.6667, 0.4908], ["Ga", 0.8333, 0.1667, 0.4908], ["N", 0.1667, 0.6667, 0.4771], ["N", 0.3333, 1.0, 0.4771], ["N", 0.1667, 0.1667, 0.4771], ["N", 0.3333, 0.5, 0.4771], ["N", 0.5, 0.8333, 0.4771], ["N", 0.5, 0.3333, 0.4771], ["N", 0.6667, 0.6667, 0.4771], ["N", 0.8333, 1.0, 0.4771], ["N", 0.6667, 0.1667, 0.4771], ["N", 0.8333, 0.5, 0.4771], ["N", 0.0, 0.8333, 0.4771], ["N", 1.0, 0.3333, 0.4771], ["Ga", 0.1667, 0.6667, 0.4351], ["Ga", 0.3333, 1.0, 0.4351], ["Ga", 0.1667, 0.1667, 0.4351], ["Ga", 0.3333, 0.5, 0.4351], ["Ga", 0.5, 0.8333, 0.4351], ["Ga", 0.5, 0.3333, 0.4351], ["Ga", 0.6667, 0.6667, 0.4351], ["Ga", 0.8333, 1.0, 0.4351], ["Ga", 0.6667, 0.1667, 0.4351], ["Ga", 0.8333, 0.5, 0.4351], ["Ga", 0.0, 0.8333, 0.4351], ["Ga", 1.0, 0.3333, 0.4351], ["N", 0.0, 0.5, 0.4213], ["N", 0.1667, 0.8333, 0.4213], ["N", 0.0, 0.0, 0.4213], ["N", 0.1667, 0.3333, 0.4213], ["N", 0.3333, 0.6667, 0.4213], ["N", 0.3333, 0.1667, 0.4213], ["N", 0.5, 0.5, 0.4213], ["N", 0.6667, 0.8333, 0.4213], ["N", 0.5, 0.0, 0.4213], ["N", 0.6667, 0.3333, 0.4213], ["N", 0.8333, 0.6667, 0.4213], ["N", 0.8333, 0.1667, 0.4213], ["Ga", 0.0, 0.5, 0.3793], ["Ga", 0.1667, 0.8333, 0.3793], ["Ga", 0.0, 0.0, 0.3793], ["Ga", 0.1667, 0.3333, 0.3793], ["Ga", 0.3333, 0.6667, 0.3793], ["Ga", 0.3333, 0.1667, 0.3793], ["Ga", 0.5, 0.5, 0.3793], ["Ga", 0.6667, 0.8333, 0.3793], ["Ga", 0.5, 0.0, 0.3793], ["Ga", 0.6667, 0.3333, 0.3793], ["Ga", 0.8333, 0.6667, 0.3793], ["Ga", 0.8333, 0.1667, 0.3793], ["N", 0.1667, 0.6667, 0.3656], ["N", 0.3333, 1.0, 0.3656], ["N", 0.1667, 0.1667, 0.3656], ["N", 0.3333, 0.5, 0.3656], ["N", 0.5, 0.8333, 0.3656], ["N", 0.5, 0.3333, 0.3656], ["N", 0.6667, 0.6667, 0.3656], ["N", 0.8333, 1.0, 0.3656], ["N", 0.6667, 0.1667, 0.3656], ["N", 0.8333, 0.5, 0.3656], ["N", 0.0, 0.8333, 0.3656], ["N", 1.0, 0.3333, 0.3656], ["H", 0.3333, 1.0, 0.3437], ["H", 0.1667, 0.1667, 0.3437], ["H", 0.3333, 0.5, 0.3437], ["H", 0.5, 0.8333, 0.3437], ["H", 0.6667, 0.6667, 0.3437], ["H", 0.6667, 0.1667, 0.3437], ["H", 0.8333, 0.5, 0.3437], ["H", 0.0, 0.8333, 0.3437], ["H", 1.0, 0.3333, 0.3437], ["Ga", 0.0008, 0.5074, 0.9987], ["Ga", 0.1638, 0.838, 0.0033], ["Ga", 0.9901, 0.9923, 0.0016], ["Ga", 0.169, 0.3386, 0.0004], ["Ga", 0.3316, 0.6655, 0.0023], ["Ga", 0.3355, 0.1671, 0.9998], ["Ga", 0.5039, 0.4972, 0.003], ["Ga", 0.6629, 0.8261, 0.0004], ["Ga", 0.4977, 0.9925, 0.001], ["Ga", 0.6593, 0.324, 0.999], ["Ga", 0.8282, 0.6619, 0.0026], ["Ga", 0.8301, 0.1619, 0.9971], ["N", 0.1652, 0.6696, 0.0146], ["N", 0.3348, 0.002, 0.0143], ["N", 0.1629, 0.164, 0.0115], ["N", 0.3361, 0.4997, 0.0146], ["N", 0.4991, 0.8275, 0.015], ["N", 0.4988, 0.3283, 0.015], ["N", 0.6671, 0.6661, 0.0161], ["N", 0.8274, 0.9962, 0.0139], ["N", 0.665, 0.1615, 0.013], ["N", 0.828, 0.4922, 0.0126], ["N", 0.9937, 0.8304, 0.0163], ["N", 0.9985, 0.3363, 0.0114], ["Ga", 0.166, 0.6666, 0.0563], ["Ga", 0.3344, 0.001, 0.0561], ["Ga", 0.1665, 0.1662, 0.0552], ["Ga", 0.334, 0.5, 0.0563], ["Ga", 0.5005, 0.8327, 0.0564], ["Ga", 0.5004, 0.3324, 0.0563], ["Ga", 0.6672, 0.6675, 0.0569], ["Ga", 0.8321, 0.9996, 0.0556], ["Ga", 0.6671, 0.1662, 0.0551], ["Ga", 0.8325, 0.4982, 0.0554], ["Ga", 0.9989, 0.8331, 0.0571], ["Ga", 0.999, 0.3334, 0.0547], ["N", 0.0, 0.5, 0.0695], ["N", 0.1667, 0.8333, 0.0695], ["N", 0.0, 0.0, 0.0695], ["N", 0.1667, 0.3333, 0.0695], ["N", 0.3333, 0.6667, 0.0695], ["N", 0.3333, 0.1667, 0.0695], ["N", 0.5, 0.5, 0.0695], ["N", 0.6667, 0.8333, 0.0695], ["N", 0.5, 0.0, 0.0695], ["N", 0.6667, 0.3333, 0.0695], ["N", 0.8333, 0.6667, 0.0695], ["N", 0.8333, 0.1667, 0.0695], ["Ga", 0.0, 0.5, 0.1115], ["Ga", 0.1667, 0.8333, 0.1115], ["Ga", 0.0, 0.0, 0.1115], ["Ga", 0.1667, 0.3333, 0.1115], ["Ga", 0.3333, 0.6667, 0.1115], ["Ga", 0.3333, 0.1667, 0.1115], ["Ga", 0.5, 0.5, 0.1115], ["Ga", 0.6667, 0.8333, 0.1115], ["Ga", 0.5, 0.0, 0.1115], ["Ga", 0.6667, 0.3333, 0.1115], ["Ga", 0.8333, 0.6667, 0.1115], ["Ga", 0.8333, 0.1667, 0.1115], ["N", 0.1667, 0.6667, 0.1253], ["N", 0.3333, 1.0, 0.1253], ["N", 0.1667, 0.1667, 0.1253], ["N", 0.3333, 0.5, 0.1253], ["N", 0.5, 0.8333, 0.1253], ["N", 0.5, 0.3333, 0.1253], ["N", 0.6667, 0.6667, 0.1253], ["N", 0.8333, 1.0, 0.1253], ["N", 0.6667, 0.1667, 0.1253], ["N", 0.8333, 0.5, 0.1253], ["N", 0.0, 0.8333, 0.1253], ["N", 1.0, 0.3333, 0.1253], ["Ga", 0.1667, 0.6667, 0.1673], ["Ga", 0.3333, 1.0, 0.1673], ["Ga", 0.1667, 0.1667, 0.1673], ["Ga", 0.3333, 0.5, 0.1673], ["Ga", 0.5, 0.8333, 0.1673], ["Ga", 0.5, 0.3333, 0.1673], ["Ga", 0.6667, 0.6667, 0.1673], ["Ga", 0.8333, 1.0, 0.1673], ["Ga", 0.6667, 0.1667, 0.1673], ["Ga", 0.8333, 0.5, 0.1673], ["Ga", 0.0, 0.8333, 0.1673], ["Ga", 1.0, 0.3333, 0.1673], ["N", 0.0, 0.5, 0.181], ["N", 0.1667, 0.8333, 0.181], ["N", 0.0, 0.0, 0.181], ["N", 0.1667, 0.3333, 0.181], ["N", 0.3333, 0.6667, 0.181], ["N", 0.3333, 0.1667, 0.181], ["N", 0.5, 0.5, 0.181], ["N", 0.6667, 0.8333, 0.181], ["N", 0.5, 0.0, 0.181], ["N", 0.6667, 0.3333, 0.181], ["N", 0.8333, 0.6667, 0.181], ["N", 0.8333, 0.1667, 0.181], ["Ga", 0.0, 0.5, 0.223], ["Ga", 0.1667, 0.8333, 0.223], ["Ga", 0.0, 0.0, 0.223], ["Ga", 0.1667, 0.3333, 0.223], ["Ga", 0.3333, 0.6667, 0.223], ["Ga", 0.3333, 0.1667, 0.223], ["Ga", 0.5, 0.5, 0.223], ["Ga", 0.6667, 0.8333, 0.223], ["Ga", 0.5, 0.0, 0.223], ["Ga", 0.6667, 0.3333, 0.223], ["Ga", 0.8333, 0.6667, 0.223], ["Ga", 0.8333, 0.1667, 0.223], ["N", 0.1667, 0.6667, 0.2368], ["N", 0.3333, 1.0, 0.2368], ["N", 0.1667, 0.1667, 0.2368], ["N", 0.3333, 0.5, 0.2368], ["N", 0.5, 0.8333, 0.2368], ["N", 0.5, 0.3333, 0.2368], ["N", 0.6667, 0.6667, 0.2368], ["N", 0.8333, 1.0, 0.2368], ["N", 0.6667, 0.1667, 0.2368], ["N", 0.8333, 0.5, 0.2368], ["N", 0.0, 0.8333, 0.2368], ["N", 1.0, 0.3333, 0.2368], ["H", 0.3333, 1.0, 0.2587], ["H", 0.1667, 0.1667, 0.2587], ["H", 0.3333, 0.5, 0.2587], ["H", 0.5, 0.8333, 0.2587], ["H", 0.6667, 0.6667, 0.2587], ["H", 0.6667, 0.1667, 0.2587], ["H", 0.8333, 0.5, 0.2587], ["H", 0.0, 0.8333, 0.2587], ["H", 1.0, 0.3333, 0.2587], ["O", 0.0225, 0.1985, 0.8343], ["O", 0.9653, 0.147, 0.9022], ["Nd", 0.4613, 0.4791, 0.8821], ["Nd", 0.1953, 0.7051, 0.8292], ["O", 0.8564, 0.6793, 0.9631], ["O", 0.3233, 0.518, 0.6911], ["O", 0.6071, 0.1358, 0.8284], ["O", 0.4141, 0.6615, 0.8738], ["Si", 0.677, 0.554, 0.6599], ["Nd", 0.0476, 0.3429, 0.877], ["O", 0.4838, 0.1829, 0.6844], ["O", 0.9638, 0.8939, 0.8004], ["O", 0.2528, 0.7939, 0.9279], ["O", 0.5507, 0.744, 0.7629], ["O", 0.6743, 0.9044, 0.872], ["Si", 0.1702, 0.6423, 0.9432], ["O", 0.4338, 0.5817, 0.9312], ["O", 0.3171, 0.0978, 0.6387], ["Si", 0.5237, 0.765, 0.7952], ["O", 0.9587, 0.9514, 0.9605], ["Si", 0.9872, 0.7928, 0.882], ["O", 0.5399, 0.3433, 0.9139], ["Si", 0.6292, 0.5774, 0.8138], ["O", 0.6787, 0.6407, 0.9163], ["O", 0.8262, 0.1279, 0.9594], ["O", 0.572, 0.739, 0.633], ["Si", 0.6928, 0.1712, 0.6534], ["O", 0.4385, 0.2499, 0.7689], ["O", 0.1585, 0.5268, 0.9196], ["O", 0.0023, 0.487, 0.6386], ["O", 0.0051, 0.4769, 0.8256], ["O", 0.2725, 0.3657, 0.8503], ["O", 0.638, 0.3049, 0.7305], ["Si", 0.3232, 0.0822, 0.6725], ["O", 0.9059, 0.2681, 0.7357], ["Si", 0.6596, 0.0954, 0.7977], ["O", 0.1331, 0.3285, 0.6415], ["Si", 0.008, 0.3558, 0.6504], ["Si", 0.5092, 0.826, 0.8775], ["O", 0.91, 0.8705, 0.8704], ["Si", 0.4147, 0.9216, 0.9324], ["O", 0.5756, 0.0232, 0.6406], ["Si", 0.2256, 0.8239, 0.7088], ["O", 0.824, 0.1923, 0.797], ["O", 0.9933, 0.0001, 0.6467], ["O", 0.7878, 0.6251, 0.8038], ["Nd", 0.5169, 0.6071, 0.725], ["O", 0.4588, 0.378, 0.7127], ["Nd", 0.79, 0.4926, 0.9214], ["O", 0.2786, 0.6223, 0.9639], ["O", 0.3351, 0.9497, 0.8151], ["O", 0.9052, 0.868, 0.6993], ["Nd", 0.7865, 0.4148, 0.8431], ["O", 0.2446, 0.3699, 0.9087], ["O", 0.6453, 0.7823, 0.9609], ["Nd", 0.7668, 0.9787, 0.9237], ["Nd", 0.2029, 0.2904, 0.7066], ["Nd", 0.2447, 0.9899, 0.7721], ["O", 0.2333, 0.6856, 0.7005], ["Si", 0.1819, 0.2329, 0.8305], ["O", 0.508, 0.8816, 0.9111], ["Si", 0.4946, 0.2279, 0.9391], ["O", 0.3107, 0.4074, 0.7524], ["O", 0.6155, 0.7173, 0.8173], ["O", 0.0608, 0.7651, 0.7163], ["O", 0.7234, 0.372, 0.7838], ["O", 0.3613, 0.1967, 0.9599], ["Nd", 0.1395, 0.1525, 0.9327], ["Si", 0.9211, 0.7476, 0.7854], ["Si", 0.596, 0.2671, 0.7633], ["O", 0.0037, 0.3606, 0.6854], ["O", 0.5388, 0.4663, 0.6407], ["Si", 0.9887, 0.8231, 0.9518], ["O", 0.9172, 0.6279, 0.8761], ["Si", 0.5899, 0.632, 0.9444], ["O", 0.6808, 0.2995, 0.6407], ["O", 0.0185, 0.5687, 0.9589], ["O", 0.8699, 0.7418, 0.7517], ["Si", 0.5645, 0.3282, 0.7018], ["O", 0.1392, 0.8706, 0.9657], ["O", 0.0854, 0.9937, 0.7425], ["O", 0.4929, 0.7734, 0.6861], ["O", 0.2448, 0.2547, 0.798], ["O", 0.4689, 0.9286, 0.9643], ["O", 0.5099, 0.4852, 0.7905], ["O", 0.9976, 0.8119, 0.9175], ["O", 0.6476, 0.6647, 0.6798], ["Si", 0.3726, 0.3539, 0.7768], ["O", 0.5654, 0.5084, 0.9662], ["Si", 0.9825, 0.8484, 0.7267], ["O", 0.2206, 0.1208, 0.6892], ["Si", 0.9104, 0.9797, 0.6759], ["O", 0.231, 0.1113, 0.896], ["O", 0.6384, 0.292, 0.9591], ["Si", 0.6152, 0.7822, 0.6652], ["O", 0.4066, 0.1116, 0.8607], ["O", 0.151, 0.8717, 0.8686], ["O", 0.279, 0.9217, 0.6803], ["O", 0.1776, 0.0879, 0.8397], ["O", 0.9461, 0.1179, 0.6962], ["Nd", 0.9463, 0.4049, 0.7747], ["Si", 0.2662, 0.4785, 0.9353], ["O", 0.817, 0.6486, 0.6419], ["Si", 0.8823, 0.2241, 0.7027], ["O", 0.6108, 0.4923, 0.8429], ["Si", 0.3263, 0.6553, 0.6779], ["O", 0.7499, 0.9324, 0.6683], ["O", 0.6914, 0.4598, 0.6852], ["O", 0.4336, 0.892, 0.8577], ["O", 0.3111, 0.9025, 0.7373], ["O", 0.0513, 0.7159, 0.7881], ["O", 0.5669, 0.1099, 0.7721], ["O", 0.2002, 0.3612, 0.9611], ["O", 0.2974, 0.6623, 0.6447], ["O", 0.4483, 0.0768, 0.924], ["Nd", 0.8482, 0.9584, 0.8336], ["O", 0.8372, 0.3594, 0.8861], ["Si", 0.4501, 0.0247, 0.8396], ["Si", 0.2397, 0.0459, 0.8669], ["O", 0.8554, 0.2066, 0.6401], ["O", 0.3648, 0.6957, 0.8055], ["O", 0.7319, 0.1746, 0.6877], ["O", 0.6179, 0.9344, 0.8033]]}, "structure_after_r2scan": {"lattice_angstrom": [[9.567, 5.524, 0.0], [-9.567, 5.524, 0.0], [0.0, 0.0, 46.58]], "sites_fractional": [["Ga", 0.9987, 0.5011, 0.6002], ["Ga", 0.1702, 0.8348, 0.5969], ["Ga", 0.998, 0.0015, 0.6066], ["Ga", 0.1671, 0.3341, 0.6032], ["Ga", 0.3361, 0.6656, 0.6063], ["Ga", 0.3363, 0.1656, 0.6024], ["Ga", 0.506, 0.4996, 0.6042], ["Ga", 0.6603, 0.8274, 0.6007], ["Ga", 0.5089, 0.0033, 0.6041], ["Ga", 0.6667, 0.3308, 0.6032], ["Ga", 0.8292, 0.6626, 0.6042], ["Ga", 0.8361, 0.1697, 0.5999], ["N", 0.1702, 0.6674, 0.5888], ["N", 0.3392, 0.9986, 0.5882], ["N", 0.1655, 0.1643, 0.5905], ["N", 0.3372, 0.5004, 0.5907], ["N", 0.4945, 0.8324, 0.5887], ["N", 0.5011, 0.3311, 0.5886], ["N", 0.6685, 0.6651, 0.5877], ["N", 0.832, 0.9979, 0.59], ["N", 0.6693, 0.1673, 0.5873], ["N", 0.8311, 0.4999, 0.5885], ["N", 0.9998, 0.8345, 0.5912], ["N", 0.0027, 0.3343, 0.5869], ["Ga", 0.1681, 0.6658, 0.5465], ["Ga", 0.3362, 0.0012, 0.5463], ["Ga", 0.1662, 0.1664, 0.5478], ["Ga", 0.3346, 0.5005, 0.5481], ["Ga", 0.4981, 0.8333, 0.5472], ["Ga", 0.5007, 0.3337, 0.5472], ["Ga", 0.6664, 0.6654, 0.5467], ["Ga", 0.8332, 0.9994, 0.5472], ["Ga", 0.6665, 0.167, 0.5463], ["Ga", 0.8319, 0.4997, 0.547], ["Ga", 0.9979, 0.8334, 0.5473], ["Ga", 0.0007, 0.3333, 0.5459], ["N", 0.0, 0.5, 0.5329], ["N", 0.1667, 0.8333, 0.5329], ["N", 0.0, 0.0, 0.5329], ["N", 0.1667, 0.3333, 0.5329], ["N", 0.3333, 0.6667, 0.5329], ["N", 0.3333, 0.1667, 0.5329], ["N", 0.5, 0.5, 0.5329], ["N", 0.6667, 0.8333, 0.5329], ["N", 0.5, 0.0, 0.5329], ["N", 0.6667, 0.3333, 0.5329], ["N", 0.8333, 0.6667, 0.5329], ["N", 0.8333, 0.1667, 0.5329], ["Ga", 0.0, 0.5, 0.4908], ["Ga", 0.1667, 0.8333, 0.4908], ["Ga", 0.0, 0.0, 0.4908], ["Ga", 0.1667, 0.3333, 0.4908], ["Ga", 0.3333, 0.6667, 0.4908], ["Ga", 0.3333, 0.1667, 0.4908], ["Ga", 0.5, 0.5, 0.4908], ["Ga", 0.6667, 0.8333, 0.4908], ["Ga", 0.5, 0.0, 0.4908], ["Ga", 0.6667, 0.3333, 0.4908], ["Ga", 0.8333, 0.6667, 0.4908], ["Ga", 0.8333, 0.1667, 0.4908], ["N", 0.1667, 0.6667, 0.4771], ["N", 0.3333, 1.0, 0.4771], ["N", 0.1667, 0.1667, 0.4771], ["N", 0.3333, 0.5, 0.4771], ["N", 0.5, 0.8333, 0.4771], ["N", 0.5, 0.3333, 0.4771], ["N", 0.6667, 0.6667, 0.4771], ["N", 0.8333, 1.0, 0.4771], ["N", 0.6667, 0.1667, 0.4771], ["N", 0.8333, 0.5, 0.4771], ["N", 0.0, 0.8333, 0.4771], ["N", 1.0, 0.3333, 0.4771], ["Ga", 0.1667, 0.6667, 0.4351], ["Ga", 0.3333, 1.0, 0.4351], ["Ga", 0.1667, 0.1667, 0.4351], ["Ga", 0.3333, 0.5, 0.4351], ["Ga", 0.5, 0.8333, 0.4351], ["Ga", 0.5, 0.3333, 0.4351], ["Ga", 0.6667, 0.6667, 0.4351], ["Ga", 0.8333, 1.0, 0.4351], ["Ga", 0.6667, 0.1667, 0.4351], ["Ga", 0.8333, 0.5, 0.4351], ["Ga", 0.0, 0.8333, 0.4351], ["Ga", 1.0, 0.3333, 0.4351], ["N", 0.0, 0.5, 0.4213], ["N", 0.1667, 0.8333, 0.4213], ["N", 0.0, 0.0, 0.4213], ["N", 0.1667, 0.3333, 0.4213], ["N", 0.3333, 0.6667, 0.4213], ["N", 0.3333, 0.1667, 0.4213], ["N", 0.5, 0.5, 0.4213], ["N", 0.6667, 0.8333, 0.4213], ["N", 0.5, 0.0, 0.4213], ["N", 0.6667, 0.3333, 0.4213], ["N", 0.8333, 0.6667, 0.4213], ["N", 0.8333, 0.1667, 0.4213], ["Ga", 0.0, 0.5, 0.3793], ["Ga", 0.1667, 0.8333, 0.3793], ["Ga", 0.0, 0.0, 0.3793], ["Ga", 0.1667, 0.3333, 0.3793], ["Ga", 0.3333, 0.6667, 0.3793], ["Ga", 0.3333, 0.1667, 0.3793], ["Ga", 0.5, 0.5, 0.3793], ["Ga", 0.6667, 0.8333, 0.3793], ["Ga", 0.5, 0.0, 0.3793], ["Ga", 0.6667, 0.3333, 0.3793], ["Ga", 0.8333, 0.6667, 0.3793], ["Ga", 0.8333, 0.1667, 0.3793], ["N", 0.1667, 0.6667, 0.3656], ["N", 0.3333, 1.0, 0.3656], ["N", 0.1667, 0.1667, 0.3656], ["N", 0.3333, 0.5, 0.3656], ["N", 0.5, 0.8333, 0.3656], ["N", 0.5, 0.3333, 0.3656], ["N", 0.6667, 0.6667, 0.3656], ["N", 0.8333, 1.0, 0.3656], ["N", 0.6667, 0.1667, 0.3656], ["N", 0.8333, 0.5, 0.3656], ["N", 0.0, 0.8333, 0.3656], ["N", 1.0, 0.3333, 0.3656], ["H", 0.3333, 1.0, 0.3437], ["H", 0.1667, 0.1667, 0.3437], ["H", 0.3333, 0.5, 0.3437], ["H", 0.5, 0.8333, 0.3437], ["H", 0.6667, 0.6667, 0.3437], ["H", 0.6667, 0.1667, 0.3437], ["H", 0.8333, 0.5, 0.3437], ["H", 0.0, 0.8333, 0.3437], ["H", 1.0, 0.3333, 0.3437], ["Ga", 0.9977, 0.5067, 0.9972], ["Ga", 0.166, 0.8346, 0.0042], ["Ga", 0.9968, 0.9969, 0.0004], ["Ga", 0.1703, 0.3461, 0.0001], ["Ga", 0.3301, 0.6687, 0.0017], ["Ga", 0.3349, 0.1735, 0.9984], ["Ga", 0.5051, 0.5018, 0.0023], ["Ga", 0.6647, 0.8306, 0.9995], ["Ga", 0.4992, 0.9977, 0.0], ["Ga", 0.6606, 0.3279, 0.9978], ["Ga", 0.8291, 0.6651, 0.0025], ["Ga", 0.8394, 0.1622, 0.9941], ["N", 0.1628, 0.6662, 0.0152], ["N", 0.3339, 0.0055, 0.0132], ["N", 0.1647, 0.1708, 0.0115], ["N", 0.3382, 0.5054, 0.0144], ["N", 0.4996, 0.8318, 0.0141], ["N", 0.5, 0.3321, 0.0143], ["N", 0.6683, 0.6704, 0.0158], ["N", 0.8316, 0.9974, 0.0129], ["N", 0.6712, 0.1651, 0.011], ["N", 0.8277, 0.4951, 0.0126], ["N", 0.9988, 0.8342, 0.0155], ["N", 0.9976, 0.3375, 0.0112], ["Ga", 0.1654, 0.6654, 0.0565], ["Ga", 0.3345, 0.0019, 0.0556], ["Ga", 0.1667, 0.1674, 0.0549], ["Ga", 0.3342, 0.5008, 0.0561], ["Ga", 0.5005, 0.833, 0.0558], ["Ga", 0.5006, 0.3329, 0.0558], ["Ga", 0.6671, 0.668, 0.0567], ["Ga", 0.8326, 1.0, 0.055], ["Ga", 0.6687, 0.167, 0.0541], ["Ga", 0.8325, 0.4984, 0.0551], ["Ga", 0.9993, 0.8336, 0.0568], ["Ga", 0.9983, 0.3335, 0.0542], ["N", 0.0, 0.5, 0.0695], ["N", 0.1667, 0.8333, 0.0695], ["N", 0.0, 0.0, 0.0695], ["N", 0.1667, 0.3333, 0.0695], ["N", 0.3333, 0.6667, 0.0695], ["N", 0.3333, 0.1667, 0.0695], ["N", 0.5, 0.5, 0.0695], ["N", 0.6667, 0.8333, 0.0695], ["N", 0.5, 0.0, 0.0695], ["N", 0.6667, 0.3333, 0.0695], ["N", 0.8333, 0.6667, 0.0695], ["N", 0.8333, 0.1667, 0.0695], ["Ga", 0.0, 0.5, 0.1115], ["Ga", 0.1667, 0.8333, 0.1115], ["Ga", 0.0, 0.0, 0.1115], ["Ga", 0.1667, 0.3333, 0.1115], ["Ga", 0.3333, 0.6667, 0.1115], ["Ga", 0.3333, 0.1667, 0.1115], ["Ga", 0.5, 0.5, 0.1115], ["Ga", 0.6667, 0.8333, 0.1115], ["Ga", 0.5, 0.0, 0.1115], ["Ga", 0.6667, 0.3333, 0.1115], ["Ga", 0.8333, 0.6667, 0.1115], ["Ga", 0.8333, 0.1667, 0.1115], ["N", 0.1667, 0.6667, 0.1253], ["N", 0.3333, 1.0, 0.1253], ["N", 0.1667, 0.1667, 0.1253], ["N", 0.3333, 0.5, 0.1253], ["N", 0.5, 0.8333, 0.1253], ["N", 0.5, 0.3333, 0.1253], ["N", 0.6667, 0.6667, 0.1253], ["N", 0.8333, 1.0, 0.1253], ["N", 0.6667, 0.1667, 0.1253], ["N", 0.8333, 0.5, 0.1253], ["N", 0.0, 0.8333, 0.1253], ["N", 1.0, 0.3333, 0.1253], ["Ga", 0.1667, 0.6667, 0.1673], ["Ga", 0.3333, 1.0, 0.1673], ["Ga", 0.1667, 0.1667, 0.1673], ["Ga", 0.3333, 0.5, 0.1673], ["Ga", 0.5, 0.8333, 0.1673], ["Ga", 0.5, 0.3333, 0.1673], ["Ga", 0.6667, 0.6667, 0.1673], ["Ga", 0.8333, 1.0, 0.1673], ["Ga", 0.6667, 0.1667, 0.1673], ["Ga", 0.8333, 0.5, 0.1673], ["Ga", 0.0, 0.8333, 0.1673], ["Ga", 1.0, 0.3333, 0.1673], ["N", 0.0, 0.5, 0.181], ["N", 0.1667, 0.8333, 0.181], ["N", 0.0, 0.0, 0.181], ["N", 0.1667, 0.3333, 0.181], ["N", 0.3333, 0.6667, 0.181], ["N", 0.3333, 0.1667, 0.181], ["N", 0.5, 0.5, 0.181], ["N", 0.6667, 0.8333, 0.181], ["N", 0.5, 0.0, 0.181], ["N", 0.6667, 0.3333, 0.181], ["N", 0.8333, 0.6667, 0.181], ["N", 0.8333, 0.1667, 0.181], ["Ga", 0.0, 0.5, 0.223], ["Ga", 0.1667, 0.8333, 0.223], ["Ga", 0.0, 0.0, 0.223], ["Ga", 0.1667, 0.3333, 0.223], ["Ga", 0.3333, 0.6667, 0.223], ["Ga", 0.3333, 0.1667, 0.223], ["Ga", 0.5, 0.5, 0.223], ["Ga", 0.6667, 0.8333, 0.223], ["Ga", 0.5, 0.0, 0.223], ["Ga", 0.6667, 0.3333, 0.223], ["Ga", 0.8333, 0.6667, 0.223], ["Ga", 0.8333, 0.1667, 0.223], ["N", 0.1667, 0.6667, 0.2368], ["N", 0.3333, 1.0, 0.2368], ["N", 0.1667, 0.1667, 0.2368], ["N", 0.3333, 0.5, 0.2368], ["N", 0.5, 0.8333, 0.2368], ["N", 0.5, 0.3333, 0.2368], ["N", 0.6667, 0.6667, 0.2368], ["N", 0.8333, 1.0, 0.2368], ["N", 0.6667, 0.1667, 0.2368], ["N", 0.8333, 0.5, 0.2368], ["N", 0.0, 0.8333, 0.2368], ["N", 1.0, 0.3333, 0.2368], ["H", 0.3333, 1.0, 0.2587], ["H", 0.1667, 0.1667, 0.2587], ["H", 0.3333, 0.5, 0.2587], ["H", 0.5, 0.8333, 0.2587], ["H", 0.6667, 0.6667, 0.2587], ["H", 0.6667, 0.1667, 0.2587], ["H", 0.8333, 0.5, 0.2587], ["H", 0.0, 0.8333, 0.2587], ["H", 1.0, 0.3333, 0.2587], ["O", 0.0398, 0.2562, 0.8233], ["O", 0.952, 0.1727, 0.8957], ["Nd", 0.4585, 0.5076, 0.8822], ["Nd", 0.16, 0.7282, 0.8286], ["O", 0.8504, 0.6875, 0.9632], ["O", 0.3005, 0.5125, 0.6963], ["O", 0.5756, 0.1448, 0.8307], ["O", 0.4365, 0.6965, 0.8739], ["Si", 0.6671, 0.5548, 0.6619], ["Nd", 0.0484, 0.39, 0.8781], ["O", 0.4772, 0.1871, 0.6888], ["O", 0.918, 0.9168, 0.8056], ["O", 0.2664, 0.8163, 0.9238], ["O", 0.4944, 0.7315, 0.7648], ["O", 0.6701, 0.9532, 0.8676], ["Si", 0.1611, 0.6764, 0.9442], ["O", 0.4313, 0.6073, 0.9311], ["O", 0.347, 0.1203, 0.6386], ["Si", 0.4709, 0.7484, 0.7977], ["O", 0.0111, 0.9635, 0.96], ["Si", 0.9517, 0.7979, 0.8833], ["O", 0.5312, 0.3636, 0.9131], ["Si", 0.6169, 0.5884, 0.812], ["O", 0.674, 0.6604, 0.9155], ["O", 0.8746, 0.1309, 0.957], ["O", 0.5853, 0.7539, 0.6355], ["Si", 0.6916, 0.1755, 0.655], ["O", 0.442, 0.2449, 0.771], ["O", 0.1561, 0.5597, 0.9189], ["O", 0.9987, 0.4901, 0.6387], ["O", 0.9883, 0.4904, 0.8291], ["O", 0.2612, 0.3996, 0.8536], ["O", 0.6422, 0.316, 0.7335], ["Si", 0.3255, 0.0996, 0.6723], ["O", 0.9124, 0.2683, 0.7383], ["Si", 0.6216, 0.0764, 0.8032], ["O", 0.1267, 0.3316, 0.6416], ["Si", 0.0047, 0.3605, 0.6517], ["Si", 0.5065, 0.8601, 0.8756], ["O", 0.885, 0.8969, 0.883], ["Si", 0.4216, 0.9452, 0.9307], ["O", 0.5766, 0.0268, 0.6417], ["Si", 0.237, 0.8393, 0.7071], ["O", 0.7865, 0.1424, 0.8063], ["O", 0.9746, 0.0005, 0.6456], ["O", 0.7806, 0.6467, 0.8031], ["Nd", 0.4916, 0.6045, 0.7279], ["O", 0.4535, 0.3822, 0.7172], ["Nd", 0.7795, 0.5042, 0.9212], ["O", 0.2731, 0.646, 0.9632], ["O", 0.313, 0.9677, 0.815], ["O", 0.9342, 0.8919, 0.6994], ["Nd", 0.7671, 0.4327, 0.8431], ["O", 0.2374, 0.3974, 0.9092], ["O", 0.6556, 0.8042, 0.9595], ["Nd", 0.7653, 0.9746, 0.9161], ["Nd", 0.1936, 0.28, 0.7128], ["Nd", 0.2693, 0.9828, 0.7664], ["O", 0.2142, 0.691, 0.696], ["Si", 0.1878, 0.2707, 0.8324], ["O", 0.5249, 0.9152, 0.91], ["Si", 0.4858, 0.2457, 0.9379], ["O", 0.2909, 0.3873, 0.7574], ["O", 0.5691, 0.7025, 0.8172], ["O", 0.0932, 0.8101, 0.7245], ["O", 0.734, 0.3616, 0.7881], ["O", 0.3515, 0.2087, 0.959], ["Nd", 0.1058, 0.1841, 0.9327], ["Si", 0.9123, 0.7896, 0.7883], ["Si", 0.6052, 0.2708, 0.7664], ["O", 0.9987, 0.3705, 0.6864], ["O", 0.53, 0.4711, 0.642], ["Si", 0.9946, 0.8144, 0.9509], ["O", 0.8659, 0.6415, 0.8716], ["Si", 0.586, 0.6502, 0.9438], ["O", 0.6766, 0.3013, 0.6416], ["O", 0.0016, 0.5514, 0.9576], ["O", 0.8837, 0.7967, 0.7537], ["Si", 0.5604, 0.3342, 0.7057], ["O", 0.1312, 0.8068, 0.9639], ["O", 0.1155, 0.0423, 0.7432], ["O", 0.4791, 0.7645, 0.6876], ["O", 0.2889, 0.2745, 0.8071], ["O", 0.4743, 0.9505, 0.9627], ["O", 0.5277, 0.4959, 0.7843], ["O", 0.987, 0.7736, 0.9173], ["O", 0.6391, 0.6629, 0.6831], ["Si", 0.3809, 0.3519, 0.7789], ["O", 0.5585, 0.5241, 0.965], ["Si", 0.0046, 0.891, 0.7295], ["O", 0.2184, 0.1435, 0.6842], ["Si", 0.9113, 0.9903, 0.6769], ["O", 0.1885, 0.0843, 0.9039], ["O", 0.633, 0.3089, 0.9577], ["Si", 0.612, 0.7842, 0.6686], ["O", 0.3612, 0.1214, 0.8614], ["O", 0.1059, 0.8802, 0.866], ["O", 0.2654, 0.9339, 0.6788], ["O", 0.1304, 0.1184, 0.8491], ["O", 0.9509, 0.1319, 0.6963], ["Nd", 0.9467, 0.3453, 0.7861], ["Si", 0.2616, 0.5108, 0.9357], ["O", 0.806, 0.6468, 0.6431], ["Si", 0.8836, 0.2346, 0.7047], ["O", 0.5883, 0.4946, 0.8406], ["Si", 0.3129, 0.6463, 0.6789], ["O", 0.7446, 0.9326, 0.675], ["O", 0.6814, 0.4585, 0.6866], ["O", 0.4024, 0.9078, 0.8603], ["O", 0.3528, 0.9131, 0.7317], ["O", 0.056, 0.7823, 0.7915], ["O", 0.5647, 0.108, 0.7734], ["O", 0.198, 0.3878, 0.9612], ["O", 0.298, 0.6461, 0.6448], ["O", 0.4512, 0.0994, 0.9223], ["Nd", 0.8706, 0.022, 0.8395], ["O", 0.838, 0.3919, 0.8868], ["Si", 0.4156, 0.0391, 0.8415], ["Si", 0.1987, 0.0538, 0.8714], ["O", 0.8525, 0.2105, 0.641], ["O", 0.3094, 0.6779, 0.8074], ["O", 0.7325, 0.1824, 0.6893], ["O", 0.546, 0.9127, 0.8079]]}, "definitions": "The barrier for holes is the channel's valence edge less the insulator's, and that for electrons is the insulator's conduction edge less the channel's. By our own rule, the glass's valence edge passes over one filled level for every 20 anions, which in oxides usually puts it 0.2 to 0.7 eV under the highest, and with nitrogen can put it further. Its conduction edge passes over up to as many empty levels that are spread over fewer than ten atoms.", "run_times": ["r²SCAN and HSE06 on the channel's crystal in our DFT code (4 atoms): 11 s on 16 vCPUs (Intel Xeon).", "melt, quench and vibrations of the glass with PET-MAD, 6 runs (114 atoms): 889 to 2,690 s each on 4 vCPUs (AMD EPYC, Intel Xeon).", "r²SCAN relaxation of the glass in our DFT code, 6 runs (114 atoms): 213 to 522 s each on 16 vCPUs (AMD EPYC, Intel Xeon).", "levels of the glass in our DFT code, once with HSE06 and twice with dielectric-dependent PBE0, 6 runs (114 atoms): 243 to 444 s each on 16 vCPUs (AMD EPYC, Intel Xeon).", "melt and quench of the insulator on the channel with PET-MAD, 10 runs (291 atoms): 892 to 2,633 s each on 16 vCPUs (AMD EPYC, Intel Xeon).", "r²SCAN relaxation of the stack in our DFT code, 10 runs (381 atoms): 456 to 817 s each on 16 vCPUs (AMD EPYC)."]}